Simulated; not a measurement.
{"formula": "Si2(CN2)N2", "space_group": "Aea2", "property": "point defect", "of": {"defect": "N on Si's site"}, "method": {"name": "r²SCAN supercell at one k-point, searched from several starting structures in PBEsol, corrected for its size, and set against HSE06's band edges, with the energies of the states that are stable or nearly so from a larger supercell of 168 atoms", "program": "VASP 6.6.1, with our DFT code for the band edges and the permittivity, and pydefect 0.10.1 for the correction", "known_error": "This sort of defect wasn't checked systematically, but donors' levels deeper than 0.1 eV were 0.4 eV from measured ones on average, and anion vacancies' 0.6 eV; formation energies were 0.5 eV off for Schottky and Frenkel pairs, nearly all in halides, and a like calculation of neutral oxygen vacancies was 0.8 eV off; those tests had no larger supercell."}, "notes": ["Charges from +1 to −3 were calculated, in a supercell of 84 atoms whose images lie 10.9 Å apart. There, at one mean-value k-point, away from Γ, VASP relaxed 27 defect structures with PBEsol, and then, with r²SCAN, the best at each charge that the defect held. A relaxation stops, often at its first step in the second functional, once it is predicted to gain under 4 meV more in the first or 8 meV in the second, and that gain is counted. One that runs out of steps may have up to 50 meV left. The size correction (after Kumagai and Oba) uses a static permittivity of 4.9 to 8.8 by axis.", "The remaining notes are on the crystal's structure and ground state.", "The gap in r²SCAN is typically 20 to 30% too narrow, by our tests."], "caution": "Some of these results are doubtful; see the notes after them.", "structure": {"cell": {"a": 5.469, "b": 13.925, "c": 4.85}, "sites": [["Si", "8b", 0.0971, 0.2023, 0], ["C", "4a", 0, 0, 0.0489], ["N", "8b", 0.0286, 0.0856, 0.0551], ["N", "8b", 0.1257, 0.2281, 0.6543]], "relaxed_in": "r²SCAN", "starting_structure": "a calculated one from the Materials Project"}, "values": {"host_band_gap_eV": 5.77, "stable_charges": null, "transition_levels": [{"charges": "+1/0", "above_valence_band_eV": 1.6, "below_conduction_band_eV": 4.17}, {"charges": "0/-1", "above_valence_band_eV": 2.44, "below_conduction_band_eV": 3.33}, {"charges": "-1/-2", "above_valence_band_eV": 3.11, "below_conduction_band_eV": 2.66}, {"charges": "-2/-3", "above_valence_band_eV": 4.33, "below_conduction_band_eV": 1.44}], "formation_energy_with_fermi_level_at_valence_band_top_eV": {"+1": 5.34, "0": 6.95, "-1": 9.39, "-2": 12.5, "-3": 16.83}, "formation_energy_with_fermi_level_in_mid_gap_eV": 6.5, "growth_for_these_energies": {"chemical_potentials_from_elements_at_0_K_eV": {"N": 0.0, "Si": -2.99}, "in_equilibrium_with": ["the phases into which the crystal would decompose, in its place", "elemental C", "solid Si₃N₄ from the Materials Project"]}, "unpaired_electrons": {"+1": 0, "0": 1, "-1": 0, "-2": 1, "-3": 0}, "capture_of_a_carrier": {"charge_before": -2, "captures": "hole", "zero_phonon_line_eV": 3.11, "relaxation_energy_eV": 0.69, "mean_phonon_energy_meV": 125, "huang_rhys_factor": null, "classical_barrier_to_nonradiative_capture_eV": 2.12, "emission_peak_if_radiative_eV": 2.42, "emission_width_at_300_K_eV": 0.7}}, "ground_state": {"method": "r²SCAN", "program": "our DFT code", "energy_above_hull_meV_per_atom": 85, "magnetic_order": "none"}, "notes_on_the_results": {"notes": ["Aligned by the mean electrostatic potential, HSE06's valence-band top lies 0.60 eV below r²SCAN's, and its conduction-band bottom 0.24 eV above r²SCAN's, whose gap is 4.93 eV with the supercell's settings. Unless it is said below, a deep level stays put while those edges move, so its depth changes by that edge's shift.", "With r²SCAN, VASP also relaxed the states that are stable or nearly so in a larger supercell, of 168 atoms whose images lie 13.9 Å apart, and corrected them likewise. That changed their energies by −0.06 eV at +1, 0.00 eV at 0, −0.03 eV at −1, +0.08 eV at −2 and +0.02 eV at −3. The results include those changes, while the structures, the relaxation that follows a capture and any other state's energy are the first cell's. Counting from the valence-band top, the first cell alone gave (+1/0) at 1.54 eV; (0/−1) at 2.48 eV; (−1/−2) at 3.00 eV; (−2/−3) at 4.40 eV. A still larger cell might move (−1/−2) by up to as much again, either way.", "At a charge of +1, it has 3 N at 1.34 to 1.37 Å, where Si had 4 N at 1.69 to 1.73 Å, and lies 0.7 Å off the site. At a charge of 0, with one unpaired electron and 55% of the atoms' spin on one N, it has 3 N at 1.40 Å, where Si had 4 N at 1.69 to 1.73 Å, and lies 0.8 Å off the site, and one Si atom has moved 1.2 Å towards the defect's site. At a charge of −1, it has 3 N at 1.46 to 1.53 Å, where Si had 4 N at 1.69 to 1.73 Å, and lies 1.2 Å off the site, and one Si atom has moved 1.2 Å towards the defect's site. At a charge of −2, with one unpaired electron and 75% of the atoms' spin on one N, it has 2 N at 1.40 to 1.43 Å, where Si had 4 N at 1.69 to 1.73 Å, and lies 0.5 Å off the site, and one N atom has moved 1.4 Å away from the defect's site. At a charge of −3, it has 2 N at 1.45 to 1.58 Å, where Si had 4 N at 1.69 to 1.73 Å, and lies 1.4 Å off the site, and one Si atom has moved 1.3 Å towards the defect's site.", "By these energies the crystal can't form from N₂ at 1000 K and 1 bar (−1.03 eV for N), so, of the growths that its competing phases allow, the one that needs the least of that gas is taken, whether or not it is the best. These energies put the crystal 82 meV per atom above its competing phases of other formulas, so it is taken as level with them, which narrows the chemical potentials' range or fixes them.", "At a charge of −2 the defect can capture a hole from the valence-band top, which frees 3.11 eV. The atoms then move, by 9.5 amu^½ Å in mass-weighted distance, and give 0.69 eV to phonons, so the emission peaks at 2.42 eV. Of that relaxation, 0.23 eV is the correction for the cell's size, mostly for the ions' polarisation beyond it. The motion and its forces are only those within the cell. By the forces that set off that motion, the phonons' mean energy is 125 meV, and so the Huang–Rhys factor is 5.5. That makes the band 0.69 eV wide at half its height in the cold, and 0.70 eV at 300 K. The two states' parabolas cross 2.1 eV up, which is the classical barrier to capture without light. Any error in HSE06's gap passes into these energies. Stiff modes rule the phonons' mean energy, and far softer ones the atoms' motion, so that Huang–Rhys factor can't be trusted. The hole is taken from its band's edge, though by this method it first traps itself in this crystal, by 0.30 eV, which would lower the zero-phonon line by as much. In our tests in GaN, this method's emission peaks were 0.15 to 0.9 eV too low.", "A separate search, for the crystal's doping limits, found this defect lower in the first supercell, with a formation energy at the valence-band top of 27.55 eV at a charge of −5. So which charges are stable isn't settled, nor is any level or energy that this undercuts.", "These numbers aren't settled, and are only for information. The charges that came out stable are +1, 0, −1, −2 and −3.", "With the Fermi level less than 0.16 eV below the conduction-band bottom its energy is below zero, so it would form until it had pushed the Fermi level back. No growth is in equilibrium with so unstable a crystal. Its own atoms' chemical potentials are on average 0.08 eV higher than those that are used, and one element's may be several times that, which would shift the formation energies, but not the levels.", "The size correction reaches 2.6 eV in the first supercell, so the energy at a charge of −3 is less sure. By this method, the last electron at a charge of −3 is bound hardly more deeply, if at all, than one that traps itself in the perfect crystal, which gains 1.38 eV with its self-interaction avoided. So it may belong or pass to the host, and that charge may not be stable. Only the nearest neighbours are listed, so longer bonds may be left out. HSE06 often makes so wide a gap too narrow, by a few tenths of an eV or, in the widest, by over 2 eV, so levels may lie further from one edge or both than is given, and one just inside the true gap may be missed. The edges' error also passes into the formation energies of charged states, and of those with a shallow or localised carrier."]}, "run_times": {"this_property": ["Our DFT code, r²SCAN single point (14 atoms, 75 k-points): 8 s on 4 vCPUs (AMD EPYC).", "Our DFT code, HSE06 single point with band energies (14 atoms, 36 k-points, bands at 5 k-points): 26 s on 16 vCPUs (AMD EPYC).", "Our DFT code, r²SCAN single point with band energies (14 atoms, 144 k-points, bands at 4 k-points): 12 s on 4 vCPUs (AMD EPYC).", "Our DFT code, r²SCAN DFPT Γ-point phonons, permittivity and Born charges with their ground state (14 atoms, 75 k-points, 75-point k-mesh for the density and further k-points of its own for the field's response): 12 s on 16 vCPUs (AMD EPYC).", "pydefect, finite-size charge corrections, 34 runs: 1 to 3 s each on 4 vCPUs, summing to 66 s.", "Its runs, timed or not, include those on the perfect crystal, and any on an element, but not those behind its hull of competing phases."]}}